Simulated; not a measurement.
{"formula": "CaPd4Cu2", "space_group": "I4/mmm", "property": "relaxed structure and formation energy", "method": {"name": "r²SCAN", "program": "dft", "known_error": "On alloys and other crystals with few anions or none in our tests, it missed measured formation enthalpies by 0.05 eV per atom and volumes by 1.5% on average. Its competing phases and elements may have used any of our builds. Put on one zero, their energies agreed within 0.13 meV per atom in nine of ten, but about one magnetic run in fifty ended in another state."}, "notes": ["A learned potential took the relaxation's first steps, and DFT finished it. No distortion of lower symmetry was looked for, except any that an order of spins or orbitals brings, so the crystal may be unstable against one.", "The hull is built from a list of measured and predicted phases of these elements, in the same method. Most of those were relaxed by a learned potential and then loosely by DFT, which in a few left the potential's cell as it was.", "In our tests the cohesive energies of 22 transition metals missed by 0.4 eV per atom on average, and a compound carries its elements' errors in proportion.", "The states at the Fermi level are averaged over about 0.1 eV.", "The formation energy is relative to fcc Ca, fcc Pd (ferromagnetic in r²SCAN, unlike the real metal; the moments lower that metal by about 10 meV per Pd atom) and fcc Cu.", "Our list of phases has no other structure of this formula, so none was compared."], "structure": {"cell": {"a": 6.593, "c": 5.094}, "sites": [["Ca", "2a", 0, 0, 0], ["Pd", "8h", 0.2977, 0.2977, 0], ["Cu", "4d", 0, 0.5, 0.25]], "relaxed_in": "r²SCAN", "before_relaxation": {"source": "a calculated one from the Alexandria database", "space_group": "I4/mmm", "cell": {"a": 6.688, "c": 5.139}, "sites": [["Ca", "2a", 0, 0, 0], ["Pd", "8h", 0.2984, 0.2984, 0], ["Cu", "4d", 0, 0.5, 0.25]]}}, "values": {"formation_energy_eV_per_atom": -0.304, "energy_above_hull_meV_per_atom": 77, "cohesive_energy_eV_per_atom": 4.06, "band_gap_eV": 0.0, "states_at_fermi_level_per_eV_per_atom": 0.32, "unenhanced_sommerfeld_coefficient_mJ_per_K2_per_mol_of_atoms": 0.74, "density_g_per_cm3": 8.89, "volume_Å3_per_atom": 15.82, "magnetic_order": "none", "dimensions_of_bonding": 3, "is_polar": false, "nearest_neighbours_Å": {"Cu–Cu": 2.55, "Pd–Pd": 2.67, "Ca–Pd": 2.78}, "neighbours": {"Ca": "12 Pd (4 at 2.78 and 8 at 3.17 Å)", "Pd": "4 Pd (2 at 2.67 and 2 at 2.70 Å), 4 Cu at 2.69 Å and 3 Ca (1 at 2.78 and 2 at 3.17 Å)", "Cu": "2 Cu at 2.55 Å and 8 Pd at 2.69 Å"}, "shortest_distances_of_other_pairs_Å": {"Ca–Cu": 3.53}, "lowest_mixture_of_other_formulas": [{"formula": "CaPd6Cu6", "space_group": "Immm", "share_of_atoms": 0.619, "formation_energy_eV_per_atom": -0.263, "structure_is_from": "Alexandria"}, {"formula": "CaPd3", "space_group": "R-3m", "share_of_atoms": 0.381, "formation_energy_eV_per_atom": -0.571, "structure_is_by_analogy": true}], "energy_above_that_mixture_meV_per_atom": 77}, "notes_on_the_results": {"notes": ["No lower state came from starting with parallel spins."]}, "run_times": {"relaxation_and_ground_state": ["The learned potential PET-MAD, first guess at the structure, which DFT may not use (7 atoms): 11 s on 4 vCPUs (Intel Xeon).", "r²SCAN single point, 5 runs (7 atoms): from 7 s (7×7×7 k-mesh, light settings) to 11 s (768 k-points) on 4 vCPUs (AMD EPYC), summing to 46 s.", "r²SCAN relaxation (7 atoms, 320 k-points, 5 steps): 12 s on 4 vCPUs (AMD EPYC).", "r²SCAN single point with band energies (7 atoms, 8×8×8 k-mesh, bands at 216 k-points): 18 s on 4 vCPUs (AMD EPYC).", "Together these used 5.8 vCPU-minutes."]}}